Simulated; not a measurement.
{"formula": "Zr2NiPdAu2In2", "space_group": "P-4m2", "property": "optical response and colour of a metal", "method": {"name": "r²SCAN", "program": "dft", "known_error": "In our tests on 21 metals, its reflectance near 633 nm missed the measured one by 4 percentage points in the median, but by 19 to 28 in copper, TiN and AuAl₂, and in an earlier test by 38 in VN."}, "notes": ["The spectrum is that of independent particles, without local fields or spin–orbit coupling. The free electrons' damping isn't calculated, but taken as 0.1 eV. The transitions between bands are smeared by 0.1 eV, and their lifetimes, which would smooth peaks and dips, are left out.", "A reflectance is a flat surface's at normal incidence, and the colour is that of its mirror reflection in daylight. They and ε are means over polarisations. The film is free-standing and has that mean ε, and the sunlight is AM1.5G. The sphere is far smaller than the wavelength, and a value for a range is a mean over photon energy. The dip is the lowest clear local minimum from 390 to 750 nm, and its place is only rough.", "r²SCAN puts the filled d bands of Au too high, so any transitions from them begin too low, in a true metal by some tenths of an eV.", "The lowest plasmon is taken as the first energy at which ε₁ rises through zero with an ε₂ under 2, or under 5 if that zero is sharp. The strongest peak of energy loss can lie far higher. Over 8 eV ε₁ often grazes zero, so the plasmon can be many eV wide, and another zero could have counted. Its energy hasn't been tested against measurement."], "values": {"unscreened_plasma_energy_of_free_electrons_eV": 4.63, "least_unscreened_plasma_energy_over_polarisations_eV": 4.48, "polarisation_of_plasmon_and_onset": "none, as they are those of the mean ε", "lowest_plasmon_eV": 12.9, "interband_onset_eV": null, "reflectance_percent": {"450 nm": 45, "550 nm": 44, "633 nm": 44, "650 nm": 45}, "permittivity_at_633_nm": {"ε1": 3.1, "ε2": 14}, "dip_in_reflectance": {"wavelength_nm": 580, "reflectance_percent": 42}, "interband_ε2": {"0.5 eV": 21, "0.75 eV": 29, "1 eV": 27, "1.25 eV": 22, "1.5 eV": 18, "2 eV": 13, "3 eV": 15, "5 eV": 11}, "colour_CIELAB": {"L*": 72, "a*": -1, "b*": -1, "C*": 2}, "sunlight_absorbed_by_an_opaque_piece_percent": 47, "daylight_through_a_10_nm_film_percent": 30, "width_of_hyperbolic_range_eV": 0.0, "absorption_of_a_small_sphere_in_water_um2_per_um3": {"400 to 700 nm": 14, "700 to 1350 nm": 7.0}, "mean_interband_ε2_from_800_to_2500_nm": 24}, "structure": {"cell": {"a": 4.643, "c": 6.701}, "sites": [["Zr", "2g", 0, 0.5, 0.241], ["Ni", "1a", 0, 0, 0], ["Pd", "1c", 0.5, 0.5, 0.5], ["Au", "1b", 0.5, 0.5, 0], ["Au", "1d", 0, 0, 0.5], ["In", "2g", 0, 0.5, 0.7538]], "relaxed_in": "r²SCAN", "starting_structure": "a calculated one from the Open Quantum Materials Database"}, "ground_state": {"method": "r²SCAN", "program": "dft", "energy_above_hull_meV_per_atom": 74, "magnetic_order": "none"}, "notes_on_the_results": {"notes": ["The free electrons' plasma energy is 4.63 eV (4.7 across c and 4.5 along c). The mean ε₁ first rises through zero at 1.67 eV, but with an ε₂ of 16 that is too damped to count as a plasmon. The lowest zero that is sharp, or has little loss, is the plasmon at 12.90 eV.", "Up to 8 eV, the mean ε₂ of the transitions between bands has local peaks of 29 at 0.8 eV and 16 at 3.2 eV. It is already over 1 at 0.3 eV, the lowest energy that is looked at, so no onset is given. A clear window, in which it stays under 1 just above the plasmon, is looked for only where the plasmon lies under 5 eV.", "The absorption of a small sphere of it in water has no strong, clear peak between 0.5 and 5 eV, but rises to 50 μm² per μm³ by 5 eV. The sphere's plasmon needs ε₁ near −3.5 and a small ε₂.", "From 4.27 eV to 4.70 eV, ε₁ is negative for one polarisation and positive for another, and that is the widest of several such stretches. But to count as hyperbolic it has to be larger in size than ε₂ in both, and no such range is 0.05 eV wide. Within that stretch it comes nearest at 4.40 eV, where ε is −0.54 + 12i across c and 0.67 + 12i along c."]}, "run_times": {"this_property": ["r²SCAN single point with independent-particle optics (8 atoms, 392 k-points, 196-point k-mesh for the optics, 127 bands, k·p interpolation between the k-points): 94 s on 4 vCPUs (AMD EPYC)."]}}